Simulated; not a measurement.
{"film": "Mo", "face": "Mo(321)", "precursor": "MoO2I2", "co_reactants": ["O2"], "about": "A calculated cycle of thermal atomic layer deposition (ALD), in growth on one face of the film itself, so it says nothing of nucleation on another material. Its values are calculated, and use a measurement only where they say so. The precursor and the process may never have been tried, and volatility wasn't calculated. * marks an adsorbed species, (g) a gas and (s) a solid. Formulas show which atoms are joined, and no multiple bonds.", "caveat": "In rev-vdW-DF2's tests of this slab with Cl, CO and an adatom, a finer k-mesh than the energies' moved an energy of adsorption by up to 0.02 eV (0.9%), a wider cell (where the site was the same) by 0.010 eV (0.5%), and more held layers by 0.007 eV (0.4%), where the percentages are of those energies' mean size.", "series": ["Thermal ALD on Mo(321) with O2, in which the metal's precursor changes", "Thermal ALD on Mo(321) from MoO2I2, in which the co-reactant changes", "Thermal ALD from MoO2I2 and O2, in which the film or its face changes"], "conditions": "MoO2I2 at 10 Pa for 2 s, then O2 at 100 Pa for 10 s, each followed by 5 s in vacuum.", "method": {"slab": "The slab was cut from the crystal at rev-vdW-DF2's lattice (a = 3.149 Å), and is 8.2 Å thick, with its lowest 45% of atoms held. It has narrow (110) terraces, between close-packed steps.", "dft": "Plane-wave PAW DFT in our DFT code. Each adsorbed fragment and each step was calculated alone on a slab about 11 to 14 Å wide. Learned potentials proposed poses and paths, and rev-vdW-DF2 gave the structures and the adsorbates' harmonic vibrations. r²SCAN+rVV10, optB88-vdW and RPBE are single points on those. optB88-vdW is close kin to rev-vdW-DF2, so their agreement shows little. RPBE has no dispersion, and can leave a molecule unbound on those structures, which acts as a false barrier to its landing, so its kinetics means little for bulky precursors.", "network": "The steps were listed by rule: the loss of each ligand, the scissions of small fragments, chosen transfers of H and of ligands, and the ways to volatile products. A step outside that list may be faster. A metal complex or silane that any of our cycles doses is taken only in the pose in which it lands, even where a step makes it on the face. Some have a form that is lower by 0.2 to about 2 eV, so such a step can be far too slow.", "rates": "Harmonic transition-state theory, on the adsorbates' own modes less a saddle's lowest, with those under 50 cm⁻¹ raised to that, and ideal gases with their full entropy. There's no tunnelling, and equivalent paths count once. Diffusion and a molecule's landing in its adsorbed state are assumed to have no barrier. An atom joins or leaves a solid, with no barrier, as a bare adatom. On a flat face a lone one usually lies well above the solid, so the last ligand may leave more easily at a real step or island. A metal atom can also do so with one of the face's O, as at a kink, and in a further run with one halogen. Either can give etching, which may or may not be real. Where DFT's layers of a compound film's own elements, or of Al or Zn, gather into islands, atoms also pass straight between those and the solids, which can speed etching as well as growth, though a step's values are a lone adatom's. Other atoms first have to leave theirs.", "simulation": "Our own mean-field rate equations, with 15 sites a nm² and nothing fitted to measurements, ran from the clean face for up to 100 cycles. Residues can go on building up for thousands, so even a growth that isn't marked as still changing may later fall, or stop. By-products never return, one with a metal, Si or B but no C or H leaves no faster than its vapour pressure in that functional allows (where it isn't also a reactant, and the calculated solids and 100 Pa of O2 can make it up; RPBE's is often many powers of ten above the others', and can give false etching), and the face keeps its structure. In a cycle, residues stay on top and block the face, and a solid that their chemical potentials favour is only noted. The precursor was also run by itself, on the steps that all its cycles on this face share, and once more with its metal's carbides, nitrides, oxides and phosphides free to grow and one atomic layer of the film within reach. Any carbon of its own can also become graphite, with no barrier, in a third such run, and in no other. In those three its own O, and its N except on a nitride, are crowded as its other fragments are. No other solid has a surface of its own, so the model can miss the growth of an oxide that ends a real window. The cycles ended sooner only where they repeated exactly, or were very slow to integrate. Any others are marked as still changing if their deposit varied by over 5% plus 0.005 atoms a nm² in the last 30, unless they swing. A swing's mean can depend on the time steps. Bare foreign adatoms that are under 1e-20 a site name no solid, unless the face also holds islands of them, or bare carbon chains. A gas whose solids weren't calculated is assumed to have another halide's vapour pressure: MoOI4 takes MoOBr4's. In rev-vdW-DF2 at 300 °C, 37 pairs of one metal's like chlorides, bromides and iodides, of which at least one was under 100 Pa, differed by a mean 0.8 powers of ten (6% of the free energy of vaporisation), and Mo's and Rh's fluorides by up to 4.", "crowding": "A fragment's binding weakens as in DFT's layers of it, or of one with the same two or more atoms other than H, and steeply beyond the densest, which a small cell can make too sharp for a large ligand. Any other, and NH3, is raised by the layer's spreading pressure times its van der Waals footprint, and if it's volatile by at most its binding. Any attraction in DFT's layers is left out, unless single atoms gather into islands. A gas with a calculated vapour pressure counts as volatile above 1e-4 Pa, a sharp switch that can itself start or stop the growth. Only this cycle's own layers lend their curves, so another cycle on this face may crowd the same fragment differently. A molecule that may lie on top of the layer takes almost no room, so one that evaporates slowly can pile up past a layer. A metal complex's saddle is raised as its reactants are, and any other by the mean of its two sides. There are no hydrogen bonds between unlike species, so NH3 and H2O are hindered too much. In 5678 of our rev-vdW-DF2 calculations of a fragment or a saddle in a layer of another, made after this rule was chosen, the mean rise was 0.52 eV, and 0.80 eV by this rule, whose mean error was 0.50 eV (77% of the rises' mean size). 40% of those layers were of O, CO, Cl or F, and 75% on pure metals. A full layer can jam, since a step's products need their whole size in it, which can give a false lack of growth. Growth can be very sensitive to those sizes: making one residue 7% smaller cut one cycle's a hundredfold, and giving fragments that differ only in H their own sizes, in place of one, moved some onsets by over 200 K, in several functionals alike. The model also assumes that H crowds only H, that bare metal atoms crowd only each other, that a co-reactant's own O, N, halogen, Si, B, Al or Zn species crowd only each other (but for O beside a halide or oxide precursor), and that all the rest crowd each other. In DFT's layers those groups do crowd each other. The assumption stands in for a real layer's defects and for reactions on top of it, so the groups' amounts can add up to more than a real face holds. One further run has a single group."}, "checks_against_measurements": ["This model missed our pass mark against published processes (70% of each outcome right, and temperatures within 50 K, better than guessing their median and 75% in order). So did an earlier version, whose cases guided its changes. It ran at its own doses, on flat faces, and is fitted to no case, but wasn't built blind to any. Growth counted, self-limited or not, at any temperature that the paper tried, unless one foreign solid stayed favoured. The figures are rev-vdW-DF2's. Its new cases are too few for a pass. Of 6 processes that grew the metal, it grew it in 3, but all of those are just old cases with one more dose. In 6 that grew an oxide or a nitride, it grew no metal, but nothing else either. For 7 precursors, its temperatures of decomposition were a mean 219 K from the published ones (42% of the absolute temperature; +162 K with its sign), or 120 K (23%; +40 K) if their carbon can become graphite, against 85 K for guessing their median. Many of the published ones are only upper bounds, and one is disputed. On the old cases, which are no test of the changes, it grew the metal in 19 of the 24 that did (RPBE in 4, and rev-vdW-DF2 in 2 if every adsorbate crowds every other), and wrongly in 3 of the 11 that didn't. It was off by 78 K (16%; +58 K) in 18 lowest reported temperatures of growth, against 47 K for guessing, and by 267 K (50%; +255 K) in 8 of decomposition, or 126 K (24%; +37 K) with graphite, against 86 K. Temperatures outside 50 to 650 °C count as those ends, and without graphite 9 of the 15 precursors didn't decompose below 650 °C. Most of the processes that grew the metal burn the ligands of Ru, Rh or Ir, and none confirms the model's growth from a chloride, or of a silicide or an aluminide.", "The model also missed our pass mark on published processes for Co, Cu, Ni, Pt, W and four nitrides, with no silicide or aluminide among them. They were listed beforehand, but the model was then changed after runs on closely related cycles, and a few weren't calculated. In rev-vdW-DF2 it grew the metal in 13 of 15 that did (7 if every adsorbate crowds every other, and 4 in RPBE), though two of those were only a Cu precursor's own decomposition. The count stayed at 13 until more of nitrogen's steps were added, which made it 14, but that came after these results had been seen, so the gain is no test. It grew the metal in just 2 of 12 more that had been set aside as poorer tests. It grew a conducting nitride in 2 of 10 that did, and only from 450 °C. Of 28 that gave an oxide, another nitride or nothing, it wrongly grew the conductor in 11 (4 with that crowding), and nothing in 14. With O₂ or O₃ as the only co-reactant, all 12 processes of Co, Cu, Ni and W really gave oxides, but it gave the metal in 7. It was off by a mean 122 K (23% of the absolute temperature; +89 K with its sign) in 11 lowest reported temperatures of growth, most of all on the nitrides, against 79 K for guessing their median. In 11 temperatures of decomposition, many only bounds and none on Cu or Ni, it was off by 264 K (51%; +264 K), or 135 K (26%; +84 K) with graphite, against 66 K. Those figures count as 650 °C the 2 that didn't grow below that, and the 7 that didn't decompose (1 with graphite).", "Against the tabulated enthalpies of 26 whole reactions of 12 precursors (halides, carbonyls and RuO₄), for each molecule of precursor, the mean absolute error was 1.57 eV (47% of the mean size) in rev-vdW-DF2, 1.59 (47%) in r²SCAN+rVV10, 1.94 (57%) in optB88-vdW and 1.76 (52%) in RPBE. Every one was too far uphill in every method, so the methods' spread doesn't show this error. VASP repeated three of them in all but RPBE, and was a further 0.05 to 0.36 eV uphill (2% to 13% of the error). In rev-vdW-DF2, 93 differences between them of over 0.3 eV (5.1 on average) were 15% off, and 95% had the right sign. So rev-vdW-DF2 missed our pass mark (0.5 eV and 15%). For 3 that burn two precursors' ligands, the mean absolute error was 5.53 eV (8.9% of the mean size) in rev-vdW-DF2, 4.46 (7.1%) in r²SCAN+rVV10, 5.67 (9.1%) in optB88-vdW and 4.88 (7.8%) in RPBE. So rev-vdW-DF2 missed our pass mark (the same).", "Against 15 barriers of small molecules on Ru, Rh, Ir and NiAl, derived from measurements (three are those of functionals that match molecular beams, one of them RPBE), the mean absolute error was 0.41 eV (46% of the mean size) in rev-vdW-DF2, 0.50 (55%) in r²SCAN+rVV10, 0.35 (39%) in optB88-vdW and 0.16 (18%) in RPBE. On average rev-vdW-DF2 put the 7 from the gas 0.56 eV (77%) too low, the 5 splittings on the surface 0.29 eV (31%) too low and the 3 recombinations 0.28 eV (22%) too high. In rev-vdW-DF2, 29 differences between them of over 0.2 eV (0.87 on average) were 58% off, and 86% had the right sign. So rev-vdW-DF2 missed our pass mark (0.2 eV and 25%, with differences under 50% off and 85% right in sign). RPBE met it. Trends between faces are barely tested. No measured case had a halogen, a precursor or a large ligand, or was on Mo or a silicide.", "Against 9 binding energies of H, O and small molecules on Ru, Rh and Ir, derived from measurements, the mean absolute error was 0.33 eV (29% of the mean size) in rev-vdW-DF2, 0.49 (43%) in r²SCAN+rVV10, 0.33 (29%) in optB88-vdW and 0.29 (25%) in RPBE. In rev-vdW-DF2, all of them were too strong. RPBE's error is mostly that of NH₃ and two alkanes, which it binds too weakly or not at all. In rev-vdW-DF2, 7 differences between them of over 0.2 eV (0.61 on average) were 25% off, and 100% had the right sign. So rev-vdW-DF2 missed our pass mark (0.2 eV and 25%, with differences under 50% off and 85% right in sign). Trends between faces are barely tested. No measured case had a halogen, a precursor or a large ligand, or was on Mo or a compound."], "this_network": {"fragments": 18, "steps": {"with a saddle": 17, "with no saddle on their lowest proposed path": 1, "with an estimated top": 2, "dropped, since a fragment of theirs falls apart by itself": 1}, "layers": 2}, "how_steps_are_given": "Each functional's list is the reaction energy and the barrier (electronic, in eV), and log10 of the rate constant per second at 200, 300 and 400 °C. All are for the bare face, and count from reactants that lie apart, so crowding changes them. A rate is the constant times each reactant's coverage, and a landing's is for one site at its dose's pressure. The bonds and the prefactor are rev-vdW-DF2's, and the prefactor goes with the electronic barrier at 300 °C. The lists of fastest steps rank only scissions, chosen transfers and desorption, and not additions or most other reverse steps, which may be faster.", "cycle": {"simulation": "rev-vdW-DF2's at 400 °C", "outcome": "no growth of Mo, with solid MoO2 favoured", "route": "A closed route for one unit of film, which doesn't run at any useful rate. It's pieced together from the commonest steps in any of that simulation's cycles, with a preference for taking up a co-reactant and for ordinary by-products. On balance this route takes up no O2.", "net": {"reaction": "3 MoO2I2(g) → Mo(s) + 2 MoOI3(g) + 2 O2(g)", "electronic energy, and free energy at 200, 300 and 400 °C with each gas at 1 bar, in eV": {"rev-vdW-DF2": [9.95, 9.08, 8.91, 8.74], "r²SCAN+rVV10": [9.52, 8.66, 8.48, 8.31], "optB88-vdW": [10.13, 9.27, 9.1, 8.92], "RPBE": [9.99, 9.13, 8.96, 8.78]}, "agreement": "The functionals agree on the sign at 300 °C, where they differ by up to 0.62 eV, or 7% of its mean size.", "by_other_methods": {"about": "Enthalpy at 298 K, partly from measurement. The gases and the solid's free atoms are in each method, in Gaussians, with rev-vdW-DF2's vibrations. The atoms condense by their elements' measured enthalpies of sublimation (CRC Handbook, 2000), and a compound forms from its elements in rev-vdW-DF2. It has no spin–orbit coupling, whose lowering of a heavy atom would put deposition further downhill. No rate or simulation uses it. Against the tabulated enthalpies of 12 reductions of gaseous halides and oxides by H₂, the mean absolute error was 0.46 eV (20% of the mean size) in ωB97M-V, 0.55 (23%) in ωB97M(2) and 0.35 (15%) in CCSD(T). So ωB97M-V missed our pass mark (0.5 eV and 15%). On the 26 reactions by which the slabs' methods were checked, the mean absolute error was 0.72 eV (21% of the mean size) in ωB97M-V, 0.85 (25%) in ωB97M(2) and 0.32 (9.4%) in CCSD(T). On the 3 that burn ligands, the mean absolute error was 1.68 eV (2.7% of the mean size) in ωB97M-V, 1.68 (2.7%) in ωB97M(2) and 0.32 (2.1%) in CCSD(T) (on the 1 that gave a value). No scored case had Rh or Ir.", "enthalpy_at_25_°C_eV": {"CCSD(T)": 8.99, "ωB97M-V": 7.72, "ωB97M(2)": 9.4}}}, "doses": [{"dose": "MoO2I2", "sum": "3 MoO2I2(g) → Mo(s) + 2 MoOI3(g) + 4 O*", "steps": [{"step": "MoO2I2(g) → MoO2I2*", "times": "3", "rev-vdW-DF2": [-7.06, 0.0, 3.6, 3.6, 3.5], "r²SCAN+rVV10": [-7.81, 0.0, 3.6, 3.6, 3.5], "optB88-vdW": [-6.9, 0.0, 3.6, 3.6, 3.5], "RPBE": [-4.81, 0.0, 3.6, 3.6, 3.5]}, {"step": "MoO2I2* → MoOI2* + O*", "times": "2", "note": "In DFT further bonds parted beyond its top.", "rev-vdW-DF2": [-0.68, 0.19, 10.5, 10.8, 11.1], "r²SCAN+rVV10": [-0.75, 0.18, 10.6, 11.0, 11.2], "optB88-vdW": [-0.67, 0.15, 10.9, 11.2, 11.4], "RPBE": [-0.84, 0.09, 11.6, 11.8, 11.9], "bonds_at_the_saddle": "Mo–O 2.37 Å", "log10_prefactor": 12.5}, {"step": "MoO2I2* → MoO2I* + I*, with no saddle by assumption", "note": "Many starts of MoO2I2* fell apart as they relaxed on the learned potential PET-MAD, so the simulation lets it split and rejoin with no saddle, beside any path that has one. DFT didn't test that.", "reaction_energy_eV": {"rev-vdW-DF2": -0.19, "r²SCAN+rVV10": -0.22, "optB88-vdW": -0.2, "RPBE": -0.24}}, {"step": "MoO2I* → MoOI* + O*", "rev-vdW-DF2": [-0.78, 0.15, 11.4, 11.7, 11.9], "r²SCAN+rVV10": [-0.87, 0.13, 11.6, 11.9, 12.0], "optB88-vdW": [-0.77, 0.16, 11.3, 11.6, 11.8], "RPBE": [-1.0, 0.0, 13.0, 13.1, 13.1], "bonds_at_the_saddle": "Mo–O 2.46 Å", "log10_prefactor": 13.0}, {"step": "MoOI* → MoO* + I*", "rev-vdW-DF2": [-0.04, 0.11, 10.7, 11.0, 11.1], "r²SCAN+rVV10": [-0.05, 0.14, 10.5, 10.7, 10.9], "optB88-vdW": [-0.04, 0.08, 11.0, 11.2, 11.3], "RPBE": [-0.08, 0.06, 11.3, 11.4, 11.5], "bonds_at_the_saddle": "Mo–I 4.13 Å", "log10_prefactor": 11.9}, {"step": "MoOI2* + I* → MoOI3*", "times": "2", "rev-vdW-DF2": [0.93, 0.96, 1.7, 3.5, 4.8], "r²SCAN+rVV10": [1.02, 1.04, 0.8, 2.8, 4.1], "optB88-vdW": [0.85, 0.9, 2.4, 4.0, 5.2], "RPBE": [1.04, 1.08, 0.5, 2.5, 3.9], "bonds_at_the_saddle": "Mo–I 3.24 Å", "log10_prefactor": 12.0}, {"step": "MoOI3* → MoOI3(g)", "times": "2", "rev-vdW-DF2": [7.51, 7.51, -59.8, -46.0, -36.4], "r²SCAN+rVV10": [8.11, 8.11, -66.3, -51.4, -40.9], "optB88-vdW": [7.34, 7.34, -58.0, -44.6, -35.1], "RPBE": [5.24, 5.24, -35.6, -26.1, -19.4], "log10_prefactor": 20.0}, {"step": "MoO* → Mo(s) + O*, as at a kink, with no saddle by assumption", "reaction_energy_eV": {"rev-vdW-DF2": -0.34, "r²SCAN+rVV10": -0.37, "optB88-vdW": -0.3, "RPBE": -0.28}}]}, {"dose": "O2", "sum": "4 O* → 2 O2(g)", "steps": [{"step": "2 O* → O2*, with no saddle by assumption", "times": "2", "note": "Many starts of O2* fell apart as they relaxed on the learned potential PET-MAD, so the simulation lets it split and rejoin with no saddle, beside any path that has one. DFT didn't test that.", "reaction_energy_eV": {"rev-vdW-DF2": 4.68, "r²SCAN+rVV10": 4.94, "optB88-vdW": 4.68, "RPBE": 4.44}}, {"step": "O2* → O2(g)", "times": "2", "rev-vdW-DF2": [3.82, 3.82, -23.7, -16.7, -11.8], "r²SCAN+rVV10": [3.92, 3.92, -24.7, -17.6, -12.6], "optB88-vdW": [3.86, 3.86, -24.1, -17.1, -12.1], "RPBE": [3.13, 3.13, -16.4, -10.7, -6.7], "log10_prefactor": 16.9}]}]}, "competing_reactions": {"fastest_steps_of_each_reactant_and_ligand": {"MoO2I2*": [{"step": "MoO2I2* → MoO2I* + I*, with no saddle by assumption", "values": "as above"}, {"step": "MoO2I2* → MoO2I* + I*", "rev-vdW-DF2": [-0.19, 0.19, 10.7, 11.1, 11.3], "r²SCAN+rVV10": [-0.22, 0.18, 10.9, 11.2, 11.4], "optB88-vdW": [-0.2, 0.2, 10.6, 11.0, 11.3], "RPBE": [-0.24, 0.15, 11.2, 11.4, 11.6], "bonds_at_the_saddle": "Mo–I 3.27 Å", "log10_prefactor": 12.8}, {"step": "MoO2I2* → MoOI2* + O*", "values": "as above"}, {"step": "MoO2I2* → MoO2I2(g)", "rev-vdW-DF2": [7.06, 7.06, -56.3, -43.4, -34.3], "r²SCAN+rVV10": [7.81, 7.81, -64.3, -50.0, -39.9], "optB88-vdW": [6.9, 6.9, -54.6, -41.9, -33.0], "RPBE": [4.81, 4.81, -32.3, -23.5, -17.4], "log10_prefactor": 18.7}], "O2*": [{"step": "O2* → 2 O*", "note": "Its lowest proposed path had no saddle. Any further barrier is the height of a pose on that path over the lowest one.", "rev-vdW-DF2": [-4.68, 0.0, 13.0, 13.1, 13.1], "r²SCAN+rVV10": [-4.94, 0.0, 13.0, 13.1, 13.1], "optB88-vdW": [-4.68, 0.0, 13.0, 13.1, 13.1], "RPBE": [-4.44, 0.0, 13.0, 13.1, 13.1], "log10_prefactor": 13.1}, {"step": "O2* → O2(g)", "values": "as above"}]}, "the_precursor_alone": {"about": "One dose and purge of the precursor on the clean face at 400 °C, in rev-vdW-DF2's simulation.", "gases_given_off_less_taken_up_per_nm2": {"MoO2I2(g)": -10, "MoOI3(g)": 5.5, "I2(g)": 2.0, "MoI4(g)": 0.052, "I(g)": 0.015}, "left_on_each_nm2": {"O*": 15}, "doubt": "For its gases to leave at 400 °C, the model's crowding has to weaken their binding: MoOI3's by at least 4.7 eV and I2's by at least 3.1 eV. On a real face they may stay, or react in another way.", "one_of_its_routes": "MoO2I2(g) → 1/3 Mo(s) + 2/3 MoOI3(g) + 4/3 O*", "steps": [{"step": "MoO2I2(g) → MoO2I2*", "values": "as above"}, {"step": "MoO2I2* → MoOI2* + O*", "times": "2/3", "values": "as above"}, {"step": "MoO2I2* → MoO2I* + I*, with no saddle by assumption", "times": "1/3", "values": "as above"}, {"step": "MoO2I* → MoO2* + I*", "times": "1/3", "rev-vdW-DF2": [-0.94, 0.13, 10.8, 11.1, 11.2], "r²SCAN+rVV10": [-0.99, 0.1, 11.1, 11.3, 11.4], "optB88-vdW": [-0.94, 0.13, 10.8, 11.1, 11.2], "RPBE": [-1.11, 0.1, 11.2, 11.3, 11.5], "bonds_at_the_saddle": "Mo–I 3.26 Å", "log10_prefactor": 12.2}, {"step": "MoOI2* + I* → MoOI3*", "times": "2/3", "values": "as above"}, {"step": "MoOI3* → MoOI3(g)", "times": "2/3", "values": "as above"}, {"step": "MoO2* → MoO* + O*", "times": "1/3", "rev-vdW-DF2": [0.12, 0.96, 3.1, 4.9, 6.2], "r²SCAN+rVV10": [0.07, 0.96, 3.2, 4.9, 6.2], "optB88-vdW": [0.12, 0.91, 3.6, 5.3, 6.5], "RPBE": [0.03, 0.9, 3.7, 5.4, 6.6], "bonds_at_the_saddle": "Mo–O 2.34 Å", "log10_prefactor": 13.3}, {"step": "MoO* → Mo(s) + O*, as at a kink, with no saddle by assumption", "times": "1/3", "values": "as above"}]}, "by_thermodynamics": {"about": "Each reactant's most favourable overall reaction by itself or with the film, whatever its rate, among the calculated solids and this network's gases, by rev-vdW-DF2's free energy at 300 °C.", "MoO2I2": {"reaction": "Mo(s) + MoO2I2(g) → MoI2(s) + MoO2(s)", "electronic energy, and free energy at 200, 300 and 400 °C with each gas at 1 bar, in eV": {"rev-vdW-DF2": [-2.69, -1.48, -1.24, -1.01], "r²SCAN+rVV10": [-3.13, -1.92, -1.68, -1.45], "optB88-vdW": [-2.95, -1.74, -1.5, -1.27], "RPBE": [-0.73, 0.47, 0.71, 0.95]}, "agreement": "The functionals disagree on the sign at 300 °C, where they differ by up to 2.39 eV, or 186% of its mean size."}, "O2": {"reaction": "Mo(s) + O2(g) → MoO2(s)", "electronic energy, and free energy at 200, 300 and 400 °C with each gas at 1 bar, in eV": {"rev-vdW-DF2": [-6.27, -5.32, -5.13, -4.94], "r²SCAN+rVV10": [-6.48, -5.53, -5.34, -5.15], "optB88-vdW": [-6.56, -5.61, -5.42, -5.23], "RPBE": [-5.19, -4.23, -4.04, -3.86]}, "agreement": "The functionals agree on the sign at 300 °C, where they differ by up to 1.38 eV, or 28% of its mean size."}}, "decomposition_in_the_gas": {"method": "Single points in Gaussian bases in our DFT code, on PBE0-D3(BJ) structures, for the single steps that a search with the learned potential OrbMol-v2 found likeliest. Saddles have transition-state theory's rates, and bonds that break without one a ceiling, from rejoining at every collision. The rates are for 10 Pa of the vapour in 100 Pa of N2, and are forward ones alone, so less is lost where the products rejoin. Surfaces, chains and routes of several steps aren't counted, and can be far faster. Against 5 measured rates of silanes' and aluminium alkyls' eliminations at high pressure, the rates were off by a mean factor of 18.1 in ωB97M-V, 19.8 in PBE0-D3(BJ) and 86.0 in r²SCAN-D4. As free-energy barriers, in ωB97M-V, 8 differences between them of over 0.2 eV (0.68 on average) were 29% off, and 100% had the right sign. So ωB97M-V missed our pass mark (tenfold, with differences under 50% off and 85% right in sign). No transition metal's rate was checked, nor the slowing at low pressure. These rates aren't in the simulation.", "MoO2I2": {"fastest_at_400_°C": "MoO2I2 → MoO2I + I", "log10 of a ceiling on the calculated channels' forward rate per second at 200, 300 and 400 °C": {"ωB97M-V": [-12.8, -8.4, -5.3], "PBE0-D3(BJ)": [-15.4, -10.5, -7.0], "r²SCAN-D4": [-16.6, -11.4, -7.8], "ωB97M(2)": [-16.1, -11.0, -7.5], "CCSD(T)": [-15.3, -10.3, -6.9]}}, "O2": {"fastest_at_400_°C": "O2 → 2 O", "log10 of a ceiling on the calculated channels' forward rate per second at 200, 300 and 400 °C": {"ωB97M-V": [-48.3, -38.7, -32.0], "PBE0-D3(BJ)": [-49.1, -39.4, -32.5], "r²SCAN-D4": [-51.4, -41.2, -34.1], "ωB97M(2)": [-47.9, -38.4, -31.7], "CCSD(T)": [-45.8, -36.6, -30.2]}}}}, "simulated_growth": {"about": "Simulated every 25 °C. Growth is the metal's atoms a nm² in the last cycle, and counts from 0.15. It's unlimited, as in chemical vapour deposition, if it's over 30 or if a dose of the precursor by itself still deposits over a quarter as much after 200 to 1,900 s of it, on the shared steps, which lack any traps or routes that this cycle's add. That deposit may then still be changing, by tenfold or more. What one reactant deposits otherwise is named at about that share, and etching is a net loss of the metal. Such rates assume an endless supply of gas. Self-limited growth needn't be saturated, since the cycle may clear the residues that stop a reactant by itself. A window is where growth is self-limited, the metal's share of the deposit is within 9 at.% of the film's, the precursor doesn't go on depositing with its residues, and no foreign solid is named. One is named only if it's favoured at the end of every dose (in unlimited growth, of the precursor's), among the elements and the incomplete set of compounds, nearly all binary, that were calculated. The face also has to hold over one atom a nm² of each of its foreign elements, even if only in whole ligands, so a solid may be favoured within a window too. Of several, the one that gains most for each of its atoms is named, though another may be more stable. All four functionals put every checked deposition from a halide, a carbonyl or RuO4 too far uphill, by about half of its enthalpy's mean size, so a lack of growth, or etching, may be false even where they agree.", "doubt": "In the model all sites are alike, and each fragment and top has the best place that was found, so on this face every site can act as the step's edge, and the terraces have no paths of their own. MoO3 leaves as fast as its vapour pressure in the model allows at 650 °C in rev-vdW-DF2. That rate is an upper bound, and the pressure can be several powers of ten off, so any etching, onset or end of growth there is unsure. In rev-vdW-DF2 MoO2I2's dose is over 10,000 times its vapour pressure at 50 to 75 °C, so it would probably just condense there. The model doesn't let it, so any growth there may be false. Near or below the simulated amounts of O*, DFT's layers rebuild the face or react, so their saturation is unsure, and a real face may go on reacting.", "rev-vdW-DF2": {"outcomes": {"50 to 225 °C": "no growth of Mo, with solid MoO2 favoured", "250 to 325 °C": "no growth of Mo, with solid MoO2 favoured; the precursor by itself deposits more if its residues can form MoO2", "350 to 650 °C": "no growth of Mo, with solid MoO2 favoured"}, "°C": [100, 150, 200, 250, 300, 350, 400], "Mo in a cycle": [0, 0, 0, 0, 0, 0, 0], "Mo from the precursor alone": [0, 0, 0.023, 0.027, 0, 0, 0], "the same if its residues can form solids": [0, 0, 0.024, 0.36, 1.1, 0.02, 0], "at_400_°C_where_the_cycles_give_no_growth": {"left_on_each_nm2": {"O*": 22}}}, "r²SCAN+rVV10": {"outcomes": {"50 to 650 °C": "no growth of Mo, with solid MoO2 favoured"}, "°C": [100, 150, 200, 250, 300, 350, 400], "Mo in a cycle": [0, 0, 0, 0, 0, 0, 0], "Mo from the precursor alone": [0, 0, 0, 0.029, 0, 0, 0], "at_400_°C_where_the_cycles_give_no_growth": {"left_on_each_nm2": {"O*": 22}}}, "optB88-vdW": {"outcomes": {"50 to 225 °C": "no growth of Mo, with solid MoO2 favoured", "250 to 350 °C": "no growth of Mo, with solid MoO2 favoured; the precursor by itself deposits more if its residues can form MoO2", "375 to 650 °C": "no growth of Mo, with solid MoO2 favoured"}, "°C": [100, 150, 200, 250, 300, 350, 400], "Mo in a cycle": [0, 0, 0, 0, 0, 0, 0], "Mo from the precursor alone": [0, 0, 0.028, 0.027, 0, 0, 0], "the same if its residues can form solids": [0, 0.035, 0.023, 0.29, 1.1, 0.74, 0.0093], "at_400_°C_where_the_cycles_give_no_growth": {"left_on_each_nm2": {"O*": 22}}}, "RPBE": {"outcomes": {"50 to 550 °C": "no growth of Mo, with solid Mo4O11 favoured", "575 to 650 °C": "the equations couldn't be integrated"}, "°C": [100, 150, 200, 250, 300, 350, 400], "Mo in a cycle": [0, 0, 0, 0, 0, 0, 0], "Mo from the precursor alone": [0, 0, 0, 0, 0, 0, -0.0052], "at_400_°C_where_the_cycles_give_no_growth": {"left_on_each_nm2": {"O*": 22}}}, "rev-vdW-DF2, if every adsorbate crowds every other": {"50 to 225 °C": "no growth of Mo, with solid MoO2 favoured", "250 to 325 °C": "no growth of Mo, with solid MoO2 favoured; the precursor by itself deposits more if its residues can form MoO2", "350 to 650 °C": "no growth of Mo, with solid MoO2 favoured"}, "rev-vdW-DF2, if a metal atom can join or leave the film with one halogen, as at a kink": {"50 to 225 °C": "no growth of Mo, with solid MoO2 favoured", "250 to 325 °C": "no growth of Mo, with solid MoO2 favoured; the precursor by itself deposits more if its residues can form MoO2", "350 to 650 °C": "no growth of Mo, with solid MoO2 favoured"}}, "one_simulated_cycle": {"about": "Cycle 3 of rev-vdW-DF2's simulation at 400 °C, on each nm². Only the largest amounts are given.", "doses": [{"dose": "MoO2I2", "gases_given_off_less_taken_up": {"O2(g)": 0.0058}, "left_after_its_purge": {"O*": 22}}, {"dose": "O2", "gases_given_off_less_taken_up": {"O2(g)": -0.0058}, "left_after_its_purge": {"O*": 22}}]}, "simulated_window_up_to_400_°C": {"rev-vdW-DF2": "none", "r²SCAN+rVV10": "none", "optB88-vdW": "none", "RPBE": "none", "agreement": "No functional has one.", "rev-vdW-DF2, if every adsorbate crowds every other": "none", "rev-vdW-DF2, if a metal atom can join or leave the film with one halogen, as at a kink": "none"}}